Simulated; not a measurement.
{"formula": "Hf6FeIn2", "space_group": "P-62m", "property": "electric field gradients and quadrupole couplings", "method": {"name": "r²SCAN", "program": "dft", "known_error": "In our tests on 74 crystals, none a known magnet or with a U, 83 quadrupole couplings lay typically 10% from the measured ones, but small ones can be far off, and in four salts with nearly degenerate d orbitals Fe's Mössbauer splittings were mostly 1.6 to 3 times too large."}, "notes": ["The gradients are for atoms at rest. Vzz is the tensor's principal value of largest size. A coupling is the size of eQVzz/h, for the isotope's tabulated quadrupole moment Q (Stone, IAEA, INDC(NDS)-0833, 2021). A site's number counts its element's sites in the structure's order.", "Spin–orbit coupling is left out, which can move the gradients at and beside Hf and In. In our tests it moved some heavy elements' by next to nothing, and Bi's in Bi₂Se₃ by over half.", "The remaining notes are on the crystal's structure and ground state.", "r²SCAN puts the magnetic metals Cr, Fe and Co too low in energy beside many of their compounds, so one that has been made can seem unstable, most of all where that element is among its competing phases.", "r²SCAN can give a metal moments that are too large, or that the real one lacks, and can choose the wrong order."], "caution": "Some of these results are doubtful; see the notes after them.", "structure": {"cell": {"a": 8.038, "c": 3.354}, "sites": [["Hf", "3f", 0.3794, 0, 0], ["Hf", "3g", 0.7569, 0, 0.5], ["Fe", "1a", 0, 0, 0], ["In", "2d", "1/3", "2/3", 0.5]], "relaxed_in": "r²SCAN", "starting_structure": "a calculated one from the Alexandria database"}, "values": {"sites": {"Hf1": {"Vzz_1e21_V_per_m2": 20.2, "asymmetry": 0.93, "isotope": "177Hf", "quadrupole_coupling_size_MHz": 1648, "highest_NQR_line_MHz": 320}, "Hf2": {"Vzz_1e21_V_per_m2": -10.3, "asymmetry": 0.37, "isotope": "177Hf", "quadrupole_coupling_size_MHz": 837, "highest_NQR_line_MHz": 177}, "Fe": {"Vzz_1e21_V_per_m2": 8.26, "asymmetry": 0.01}, "In": {"Vzz_1e21_V_per_m2": 16.4, "asymmetry": 0.01, "Vzz_axis": "along c (towards a neighbouring In)", "isotope": "115In", "quadrupole_coupling_size_MHz": 306, "highest_NQR_line_MHz": 51.0}}}, "ground_state": {"method": "r²SCAN", "program": "dft", "energy_above_hull_meV_per_atom": 16, "magnetic_order": "antiferromagnetic"}, "notes_on_the_results": {"notes": ["By Löwdin's projections, In's p orbital along the axis of Vzz holds 0.72 electrons, and the two across it 0.98 each on average. These counts move charge from anions to cations, so they compare only between sites with like neighbours, and to about 0.03 electron. In our tests such counts followed large changes of a gradient, but not always those of about 10%.", "At Hf1, Hf2 and Fe, a coarser mesh of k-points may change the gradient by up to a quarter, or by 0.04 × 10²¹ V/m² where it is small.", "The gradients are those of the magnetic state, whose order, uneven filling of the orbitals or slight distortion can give a site a gradient or an asymmetry that the structure's symmetry forbids. Where it makes a site's atoms differ, the largest is given. Vzz runs from −10.3 to −9.3 at Hf2. An NQR line leaves out the hyperfine field of that order, which would split it.", "Where the asymmetry is near 1, Vzz's sign and axis say little."]}, "run_times": {"this_property": ["r²SCAN single point with electric field gradients, 2 runs (18 atoms, spin-polarised): 2.7 min (240 k-points) and 6.6 min (504 k-points) on 16 vCPUs (AMD EPYC).", "r²SCAN single point (18 atoms, 270 k-points, spin-polarised): 5.4 min on 16 vCPUs (AMD EPYC).", "Together these used 3.9 vCPU-hours."]}}